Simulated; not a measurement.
{"formula": "CeMg", "space_group": "P4/mmm", "property": "electric field gradients and quadrupole couplings", "method": {"name": "r²SCAN", "program": "dft", "known_error": "In our tests on 74 crystals, none a known magnet or with a U, 83 quadrupole couplings lay typically 10% from the measured ones, but small ones can be far off, and in four salts with nearly degenerate d orbitals Fe's Mössbauer splittings were mostly 1.6 to 3 times too large."}, "notes": ["The gradients are for atoms at rest. Vzz is the tensor's principal value of largest size. A coupling is the size of eQVzz/h, for the isotope's tabulated quadrupole moment Q (Stone, IAEA, INDC(NDS)-0833, 2021).", "Spin–orbit coupling is left out, which can move the gradients at and beside Ce. In our tests it moved some heavy elements' by next to nothing, and Bi's in Bi₂Se₃ by over half.", "The gradients are those of the magnetic state, whose order, uneven filling of the orbitals or slight distortion can give a site a gradient or an asymmetry that the structure's symmetry forbids. Where it makes a site's atoms differ, the largest is given. An NQR line leaves out the hyperfine field of that order, which would split it.", "The remaining notes are on the crystal's structure and ground state.", "r²SCAN leaves the 4f electron of trivalent Ce at the Fermi level, which can make an insulator a metal. A partly filled 4f shell has several states in r²SCAN, and a calculation can end in one that is up to 0.1 eV per atom above the lowest.", "r²SCAN can give a metal moments that are too large, or that the real one lacks, and can choose the wrong order."], "caution": "The crystal's structure or ground state is in some doubt; see the notes after the results.", "structure": {"cell": {"a": 3.826, "c": 4.101}, "sites": [["Ce", "1a", 0, 0, 0], ["Mg", "1d", 0.5, 0.5, 0.5]], "relaxed_in": "r²SCAN", "starting_structure": "a calculated one from the Materials Project"}, "values": {"sites": {"Ce": {"Vzz_1e21_V_per_m2": null}, "Mg": {"Vzz_1e21_V_per_m2": -0.09, "asymmetry": 0.0, "Vzz_axis": "along c", "isotope": "25Mg", "quadrupole_coupling_size_MHz": 0.429, "highest_NQR_line_MHz": 0.129}}}, "ground_state": {"method": "r²SCAN", "program": "dft", "energy_above_hull_meV_per_atom": 44, "magnetic_order": "antiferromagnetic"}, "notes_on_the_results": {"notes": ["In 10²¹ V/m², Vzz comes out as −1.23 (asymmetry 0.00) at Ce. That isn't given as a value, since the f shell may be partly filled, and this calculation can't be relied on for which of its orbitals are filled.", "The remaining notes are on the crystal's structure and ground state.", "The crystal's relaxation began in space group Pm-3m with 2 atoms in the primitive cell, and didn't keep that symmetry.", "Another structure of this formula, one from the Materials Project in space group C2/m, lies 7 meV per atom below the crystal."]}, "run_times": {"this_property": ["r²SCAN single point with electric field gradients, 2 runs (4 atoms, spin-polarised): 29 s (3,150 k-points) and 59 s (8,712 k-points) on 16 vCPUs (AMD EPYC)."]}}